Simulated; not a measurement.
{"formula": "GdVO4", "space_group": "I4_1/a", "property": "infrared spectrum", "method": {"name": "r²SCAN, from the harmonic vibrations at Γ and the Born charges, with those charges from Berry phases, and with the electronic permittivity in HSE06", "program": "dft", "known_error": "In our tests of r²SCAN on 200 measured infrared and Raman lines of 41 crystals, half of the frequencies were within 1.6% and nine in ten within 7%, soft ones worst, but no intensity was compared with a measurement; none of those tests was on a magnet."}, "notes": ["In our tests HSE06's electronic permittivity was 5% below the measured one in MnO, and 7 to 25% below PBEsol+U's in four oxides.", "By symmetry, the optical modes are 3Ag + 5Bg + 5Eg, seen in Raman spectra alone; 4Au + 4Eu, seen in infrared spectra alone; and 3Bu, seen in neither.", "Only a few kinds of bond are examined in naming a mode's motion, so it may also stretch others.", "The lines are at their harmonic, transverse frequencies. Stability away from Γ wasn't calculated. Intensities are areas, averaged over directions and for a mole of the formula as it's written. A relative one has the largest as 100, and is null where symmetry forbids the line. Brackets give the direction of the field that is absorbed. Only the main shares of the kinetic energy are given.", "The remaining notes are on the crystal's structure and ground state.", "In a wide-gap oxide of Ti, V, Nb, Ta, Mo or W, the gap in r²SCAN is typically 0 to 15% below the measured edge of absorption, by our tests.", "r²SCAN can choose the wrong magnetic order, or give one to a crystal that really has none."], "values": {"infrared_active_lines": 8, "strongest_line_cm-1": 748, "its_intensity_km_per_mol": 3531, "total_intensity_km_per_mol": 6426, "highest_polar_longitudinal_frequency_cm-1": 928, "lines": [{"frequency_cm-1": 114, "symmetry": "Eg", "relative_intensity": null, "raman_active": true, "kinetic_energy": "Gd 95%"}, {"frequency_cm-1": 139, "symmetry": "Bg", "relative_intensity": null, "raman_active": true, "kinetic_energy": "Gd 81%"}, {"frequency_cm-1": 153, "symmetry": "Eu (⊥ c)", "relative_intensity": 15, "raman_active": false, "kinetic_energy": "O 69%, Gd 25%"}, {"frequency_cm-1": 174, "symmetry": "Au (∥ c)", "relative_intensity": 6, "raman_active": false, "kinetic_energy": "Gd 40%, V 36%, O 24%", "motion": "shifts VO₄ groups"}, {"frequency_cm-1": 179, "symmetry": "Bg", "relative_intensity": null, "raman_active": true, "kinetic_energy": "V 46%, O 35%, Gd 18%", "motion": "shifts VO₄ groups"}, {"frequency_cm-1": 191, "symmetry": "Eg", "relative_intensity": null, "raman_active": true, "kinetic_energy": "O 62%, V 34%", "motion": "shifts VO₄ groups"}, {"frequency_cm-1": 215, "symmetry": "Eu (⊥ c)", "relative_intensity": 10, "raman_active": false, "kinetic_energy": "O 62%, V 21%, Gd 17%", "motion": "stretches Gd–O"}, {"frequency_cm-1": 237, "symmetry": "Ag", "relative_intensity": null, "raman_active": true, "kinetic_energy": "O 100%", "motion": "turns VO₄ groups"}, {"frequency_cm-1": 277, "symmetry": "Au (∥ c)", "relative_intensity": 5, "raman_active": false, "kinetic_energy": "O 85%", "motion": "bends VO₄ groups"}, {"frequency_cm-1": 305, "symmetry": "Bu", "relative_intensity": null, "raman_active": false, "kinetic_energy": "O 100%", "motion": "turns VO₄ groups"}, {"frequency_cm-1": 307, "symmetry": "Eg", "relative_intensity": null, "raman_active": true, "kinetic_energy": "O 77%, V 22%", "motion": "turns VO₄ groups"}, {"frequency_cm-1": 347, "symmetry": "Ag", "relative_intensity": null, "raman_active": true, "kinetic_energy": "O 100%", "motion": "bends VO₄ groups"}, {"frequency_cm-1": 360, "symmetry": "Eu (⊥ c)", "relative_intensity": 7, "raman_active": false, "kinetic_energy": "O 84%, V 16%", "motion": "bends VO₄ groups"}, {"frequency_cm-1": 366, "symmetry": "Bg", "relative_intensity": null, "raman_active": true, "kinetic_energy": "O 98%", "motion": "bends VO₄ groups"}, {"frequency_cm-1": 411, "symmetry": "Bg", "relative_intensity": null, "raman_active": true, "kinetic_energy": "O 96%", "motion": "bends VO₄ groups"}, {"frequency_cm-1": 428, "symmetry": "Eg", "relative_intensity": null, "raman_active": true, "kinetic_energy": "O 92%", "motion": "bends VO₄ groups"}, {"frequency_cm-1": 465, "symmetry": "Au (∥ c)", "relative_intensity": 3, "raman_active": false, "kinetic_energy": "O 97%", "motion": "bends VO₄ groups"}, {"frequency_cm-1": 485, "symmetry": "Bu", "relative_intensity": null, "raman_active": false, "kinetic_energy": "O 100%", "motion": "bends VO₄ groups"}, {"frequency_cm-1": 737, "symmetry": "Au (∥ c)", "relative_intensity": 37, "raman_active": false, "kinetic_energy": "O 70%, V 30%", "motion": "stretches V–O antisymmetrically"}, {"frequency_cm-1": 748, "symmetry": "Eu (⊥ c)", "relative_intensity": 100, "raman_active": false, "kinetic_energy": "O 62%, V 38%", "motion": "stretches V–O antisymmetrically"}, {"frequency_cm-1": 753, "symmetry": "Eg", "relative_intensity": null, "raman_active": true, "kinetic_energy": "O 66%, V 34%", "motion": "stretches V–O antisymmetrically"}, {"frequency_cm-1": 810, "symmetry": "Bg", "relative_intensity": null, "raman_active": true, "kinetic_energy": "O 66%, V 33%", "motion": "stretches V–O antisymmetrically"}, {"frequency_cm-1": 832, "symmetry": "Bu", "relative_intensity": null, "raman_active": false, "kinetic_energy": "O 100%", "motion": "stretches V–O symmetrically"}, {"frequency_cm-1": 847, "symmetry": "Ag", "relative_intensity": null, "raman_active": true, "kinetic_energy": "O 100%", "motion": "stretches V–O symmetrically"}]}, "structure": {"origin_choice": 2, "cell": {"a": 5.071, "c": 11.374}, "sites": [["Gd", "4a", 0, 0.25, 0.125], ["V", "4b", 0, 0.25, 0.625], ["O", "16f", 0.1409, 0.0016, 0.2952]], "relaxed_in": "r²SCAN", "starting_structure": "a guess, made by putting other elements into another crystal's structure, and relaxing or resizing it with learned potentials"}, "ground_state": {"method": "r²SCAN", "program": "dft", "energy_above_hull_meV_per_atom": 22, "magnetic_order": "antiferromagnetic"}, "notes_on_the_results": {"notes": ["The Born charges, as means over directions and each element's atoms, are 4.62 for Gd, 4.42 for V and −2.26 for O. A line's dipole needn't follow from the mean Born charges, since their principal values run from −4.01 to −1.10 for O.", "The remaining notes are on the crystal's structure and ground state.", "The crystal lies 22 meV per atom above another structure of this formula, a measured one (COD 1527824) in space group I4_1/amd."]}, "run_times": {"this_property": ["r²SCAN finite-difference Γ-point phonons with their ground state (12 atoms, 75 k-points, spin-polarised): 3.9 min on 16 vCPUs (Intel Xeon).", "r²SCAN single point with Berry-phase polarisation, 3 runs (12 atoms, 5×5×5 k-mesh, spin-polarised): 25 to 41 s each on 4 vCPUs (Intel Xeon), summing to 1.8 min.", "r²SCAN single point with Berry-phase polarisation, 8 runs (12 atoms, 5×5×5 k-mesh, spin-polarised): 14 to 29 s each on 16 vCPUs (Intel Xeon), summing to 3.2 min.", "HSE06 single point (12 atoms, 16 k-points, spin-polarised): 18 s on 16 vCPUs (Intel Xeon).", "HSE06 DFPT permittivity and Born charges with their ground state (12 atoms, 16 k-points, further k-points of its own for the field's response, spin-polarised): 96 s on 16 vCPUs (AMD EPYC).", "Together these used 2.5 vCPU-hours."]}}